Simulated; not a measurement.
{"formula": "Ca6RuN5", "space_group": "Cmcm", "property": "electronic permittivity and Born charges", "method": {"name": "HSE06 perturbation theory, with the ions held, on the structure from r²SCAN, in its magnetic order", "program": "dft", "known_error": "In our tests of HSE06 on 15 magnetic insulators, beside four in which it gave no value or didn't finish, the electronic permittivity was typically 6% from the measured one, and no crystal's mean error was much over 10%, except in two compounds of Eu, whose values were 20 and 51% too high, but no tested crystal had a moment on a 4d or 5d metal."}, "notes": ["The indices and the reflectance, at normal incidence, hold well below the gap and above the vibrations, and the polarisability is by Clausius and Mossotti's relation. A single permittivity is a mean over directions, and the single index and the reflectance follow from the mean electronic permittivity. The principal indices are listed lowest first, and the birefringence is their spread.", "Tensors have x along a and y in the plane of a and b, and a Born tensor is that of the atom at its site's listed position, with a row for each direction of the field. An element's sites are numbered in the structure's order.", "The structure's stability wasn't tested in HSE06.", "The remaining notes are on the crystal's structure and ground state.", "r²SCAN can choose the wrong magnetic order, or give one to a crystal that really has none."], "caution": "Some of these results are doubtful; see the notes after them.", "values": {"electronic_permittivity": 5.44, "refractive_index": 2.33, "principal_refractive_indices": [2.257, 2.336, 2.403], "birefringence": 0.146, "reflectance_below_the_gap": 0.16, "electronic_polarisability_Å3_per_formula_unit": 29.9, "electronic_permittivity_tensor": [[5.78, 0, 0], [0, 5.46, 0], [0, 0, 5.09]], "born_charges_e": [{"site": "Ca1", "mean": 2.06, "tensor": [[1.8, 0, 0], [0, 2.25, 0.2], [0, 0.41, 2.13]]}, {"site": "Ca2", "mean": 2.13, "tensor": [[2.18, -0.2, -0.02], [-0.15, 2.06, 0.07], [-0.34, 0.19, 2.16]]}, {"site": "Ru", "mean": 1.41, "tensor": [[5.41, 0, 0], [0, 1.37, 0], [0, 0, -2.55]]}, {"site": "N1", "mean": -2.67, "tensor": [[-2.47, 0, 0], [0, -3.97, 0], [0, 0, -1.56]]}, {"site": "N2", "mean": -3.02, "tensor": [[-2.98, 0, 0], [0, -2.87, -0.04], [0, 0.01, -3.21]]}, {"site": "N3", "mean": -2.68, "tensor": [[-4.66, 1.29, 0], [1.26, -2.21, 0], [0, 0, -1.18]]}]}, "structure": {"cell": {"a": 10.769, "b": 6.297, "c": 12.378}, "sites": [["Ca", "8f", 0, 0.0954, 0.118], ["Ca", "16h", 0.196, 0.3004, 0.6174], ["Ru", "4c", 0, 0.4815, 0.25], ["N", "4c", 0, 0.792, 0.25], ["N", "8e", 0.1674, 0, 0], ["N", "8g", 0.1533, 0.3484, 0.25]], "relaxed_in": "r²SCAN", "starting_structure": "a guess, made by putting other elements into another crystal's structure, and relaxing or resizing it with learned potentials"}, "ground_state": {"method": "r²SCAN", "program": "dft", "energy_above_hull_meV_per_atom": 43, "magnetic_order": "antiferromagnetic", "kind_of_order_is_decided_in_this_method": false}, "notes_on_the_results": {"notes": ["Where the gap without exact exchange is narrow or closed, as it is here, HSE06's electronic permittivity can be far off.", "The remaining notes are on the crystal's structure and ground state.", "The crystal's relaxation began in space group P6_3/mcm with 24 atoms in the primitive cell, and didn't keep that symmetry.", "The magnetic order is undecided, since the lowest states are too close to rank with confidence.", "The gap depends on the order: in r²SCAN and on the same k-points, another state, with a net moment of 1.0 μB per formula unit, has a gap that is 0.10 eV narrower.", "Without a U, the gap in r²SCAN of a compound with moments on an open d shell can be several times too narrow.", "The ground state leaves out spin–orbit coupling, which is strong on Ru, and can change or remove the moments, and with them the order and any gap."]}, "run_times": {"this_property": ["HSE06 single point (24 atoms, 24 k-points, spin-polarised): 73 s on 16 vCPUs (AMD EPYC).", "HSE06 DFPT permittivity and Born charges with their ground state (24 atoms, 24 k-points, further k-points of its own for the field's response, spin-polarised): 22 min on 32 vCPUs (Intel Xeon).", "Together these used 12 vCPU-hours."]}}